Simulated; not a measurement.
{"formula": "Na3TiP3O9N", "space_group": "P1", "property": "band gap", "method": {"name": "HSE06, without phonons or spin–orbit coupling", "program": "dft", "known_error": "In our tests on seven magnetic oxides of Ti or V, HSE06's gap was 0.9 to 2.2 eV wider than the measured one."}, "notes": ["Excitations within a partly filled d shell can absorb light far below this gap.", "The remaining notes are on the crystal's structure and ground state.", "r²SCAN+U can choose the wrong magnetic order, or give one to a crystal that really has none.", "A U can give moments to a compound with one d electron that really has none, as it does the metal SrVO₃, and VO₂, whose ions really pair.", "With a U, an order of the d orbitals can distort a crystal far more than it really does."], "caution": "The crystal's structure or ground state is in some doubt; see the notes after the results.", "structure": {"cell": {"a": 9.471, "b": 9.537, "c": 9.575, "alpha": 89.87, "beta": 89.8, "gamma": 89.92}, "sites": [["Na", "1a", 0, 0, 0], ["Na", "1a", 0.0124, 0.4884, 0.4974], ["Na", "1a", 0.108, 0.6011, 0.1005], ["Na", "1a", 0.2058, 0.8002, 0.7988], ["Na", "1a", 0.3053, 0.2982, 0.1848], ["Na", "1a", 0.4023, 0.1006, 0.8837], ["Na", "1a", 0.4975, 0.9873, 0.4884], ["Na", "1a", 0.5097, 0.5021, 0.9897], ["Na", "1a", 0.6087, 0.3842, 0.3879], ["Na", "1a", 0.7059, 0.1874, 0.6834], ["Na", "1a", 0.8041, 0.6882, 0.3003], ["Na", "1a", 0.898, 0.8865, 0.5984], ["Ti", "1a", 0.0856, 0.0748, 0.4161], ["Ti", "1a", 0.424, 0.5747, 0.5721], ["Ti", "1a", 0.5865, 0.9143, 0.072], ["Ti", "1a", 0.9229, 0.4139, 0.9138], ["P", "1a", 0.092, 0.157, 0.7427], ["P", "1a", 0.1675, 0.747, 0.4027], ["P", "1a", 0.2516, 0.4051, 0.824], ["P", "1a", 0.2568, 0.9062, 0.1576], ["P", "1a", 0.3402, 0.2455, 0.5798], ["P", "1a", 0.4161, 0.6584, 0.2451], ["P", "1a", 0.5899, 0.8272, 0.744], ["P", "1a", 0.6704, 0.2418, 0.0821], ["P", "1a", 0.7536, 0.5792, 0.6577], ["P", "1a", 0.7553, 0.078, 0.3271], ["P", "1a", 0.8383, 0.741, 0.9024], ["P", "1a", 0.9178, 0.3253, 0.2415], ["O", "1a", 0.0005, 0.3663, 0.1113], ["O", "1a", 0.0098, 0.1147, 0.6123], ["O", "1a", 0.0229, 0.2615, 0.3467], ["O", "1a", 0.0482, 0.6865, 0.3191], ["O", "1a", 0.1175, 0.4823, 0.8701], ["O", "1a", 0.1284, 0.8808, 0.4826], ["O", "1a", 0.1543, 0.0136, 0.2183], ["O", "1a", 0.1789, 0.0405, 0.8051], ["O", "1a", 0.1914, 0.8235, 0.041], ["O", "1a", 0.2261, 0.6406, 0.5065], ["O", "1a", 0.2821, 0.1375, 0.4767], ["O", "1a", 0.3237, 0.3271, 0.9401], ["O", "1a", 0.332, 0.5411, 0.1819], ["O", "1a", 0.3507, 0.5152, 0.7588], ["O", "1a", 0.3757, 0.3778, 0.4981], ["O", "1a", 0.3922, 0.9833, 0.1146], ["O", "1a", 0.4595, 0.1849, 0.664], ["O", "1a", 0.4828, 0.7694, 0.6392], ["O", "1a", 0.4943, 0.6169, 0.3792], ["O", "1a", 0.5096, 0.8658, 0.8765], ["O", "1a", 0.5241, 0.7172, 0.1418], ["O", "1a", 0.5524, 0.3089, 0.1634], ["O", "1a", 0.6207, 0.5005, 0.6138], ["O", "1a", 0.6275, 0.1123, 0.9996], ["O", "1a", 0.6507, 0.9718, 0.2669], ["O", "1a", 0.6749, 0.9443, 0.6802], ["O", "1a", 0.6887, 0.1617, 0.443], ["O", "1a", 0.7353, 0.3474, 0.9781], ["O", "1a", 0.7738, 0.8465, 0.0063], ["O", "1a", 0.8213, 0.6626, 0.5419], ["O", "1a", 0.8352, 0.4422, 0.3081], ["O", "1a", 0.8565, 0.4712, 0.7186], ["O", "1a", 0.8809, 0.6112, 0.9856], ["O", "1a", 0.8886, 0.999, 0.3673], ["O", "1a", 0.9567, 0.8071, 0.8211], ["O", "1a", 0.9883, 0.2171, 0.8496], ["N", "1a", 0.2041, 0.2917, 0.6933], ["N", "1a", 0.3035, 0.7932, 0.291], ["N", "1a", 0.7044, 0.6922, 0.7906], ["N", "1a", 0.8036, 0.1924, 0.1939]], "relaxed_in": "r²SCAN+U (U = 1.4 eV on Ti)", "starting_structure": "a measured one from the Crystallography Open Database"}, "values": {"band_gap_eV": 3.1, "gap_type": "direct", "valence_top_at": "Γ", "conduction_bottom_at": "Γ", "least_direct_gap_eV": 3.1, "sizes_of_the_largest_moments_within_atomic_spheres_μB": {"Ti": 0.72}}, "ground_state": {"method": "r²SCAN+U", "program": "dft", "energy_above_hull_meV_per_atom": 0, "band_gap_eV": 1.94, "magnetic_order": "ferromagnetic", "kind_of_order_is_decided_in_this_method": false}, "notes_on_the_results": {"notes": ["Both edges belong to the majority spin.", "The remaining notes are on the crystal's structure and ground state.", "The crystal's relaxation began in space group P2_13 with 68 atoms in the primitive cell, and didn't keep that symmetry.", "The magnetic order is undecided, since the lowest states are too close to rank with confidence.", "The gap depends on the order: in r²SCAN+U and on the same k-points, another state, with opposed spins and no net moment, has a gap that is 0.05 eV wider."]}, "run_times": {"this_property": ["HSE06 single point with band energies (68 atoms, 8 k-points, bands at 4 k-points, spin-polarised): 5.5 min on 32 vCPUs (Intel Xeon)."]}}